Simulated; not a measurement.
{"formula": "Na2HgIn3", "space_group": "Pmm2", "property": "electric field gradients and quadrupole couplings", "method": {"name": "r²SCAN", "program": "dft", "known_error": "These runs use's own PAW data, which differ from the ground state's."}, "notes": ["The gradients are for atoms at rest. Vzz is the tensor's principal value of largest size. A coupling is the size of eQVzz/h, for the isotope's tabulated quadrupole moment Q (Stone, IAEA, INDC(NDS)-0833, 2021). A site's number counts its element's sites in the structure's order.", "Spin–orbit coupling is left out, which can move the gradients at and beside Hg and In. In our tests it moved some heavy elements' by next to nothing, and Bi's in Bi₂Se₃ by over half.", "We haven't compared a gradient at Hg with measurement, so the known error doesn't cover it."], "values": {"sites": {"Na1": {"Vzz_1e21_V_per_m2": 0.14, "asymmetry": 0.28, "isotope": "23Na", "quadrupole_coupling_size_MHz": 0.364, "highest_NQR_line_MHz": 0.184}, "Na2": {"Vzz_1e21_V_per_m2": 0.21, "asymmetry": 0.04, "isotope": "23Na", "quadrupole_coupling_size_MHz": 0.516, "highest_NQR_line_MHz": 0.258}, "Hg": {"Vzz_1e21_V_per_m2": 35.2, "asymmetry": 0.02, "Vzz_axis": "along a", "isotope": "201Hg", "quadrupole_coupling_size_MHz": 329, "highest_NQR_line_MHz": 165}, "In1": {"Vzz_1e21_V_per_m2": 13.5, "asymmetry": 0.18, "isotope": "115In", "quadrupole_coupling_size_MHz": 253, "highest_NQR_line_MHz": 42.0}, "In2": {"Vzz_1e21_V_per_m2": 11.0, "asymmetry": 0.11, "isotope": "115In", "quadrupole_coupling_size_MHz": 205, "highest_NQR_line_MHz": 34.1}, "In3": {"Vzz_1e21_V_per_m2": 14.5, "asymmetry": 0.1, "isotope": "115In", "quadrupole_coupling_size_MHz": 270, "highest_NQR_line_MHz": 44.9}}}, "structure": {"cell": {"a": 3.484, "b": 5.019, "c": 8.725}, "sites": [["Na", "1a", 0, 0, 0], ["Na", "1b", 0, 0.5, 0.4852], ["Hg", "1c", 0.5, 0, 0.3248], ["In", "1c", 0.5, 0, 0.655], ["In", "1d", 0.5, 0.5, 0.1619], ["In", "1d", 0.5, 0.5, 0.8257]], "relaxed_in": "r²SCAN", "starting_structure": "a calculated one from the Alexandria database"}, "ground_state": {"method": "r²SCAN", "program": "dft", "energy_above_hull_meV_per_atom": 11, "magnetic_order": "none"}, "notes_on_the_results": {"notes": ["At Na1, Na2, In1, In2 and In3, a coarser mesh of k-points may change the gradient by up to a quarter, or by 0.04 × 10²¹ V/m² where it is small."]}, "run_times": {"this_property": ["r²SCAN single point with electric field gradients (6 atoms, 2,618 k-points): 52 s on 4 vCPUs (Intel Xeon).", "r²SCAN single point with electric field gradients on a coarser k-mesh as a check (6 atoms, 1,170 k-points): 87 s on 4 vCPUs (Intel Xeon).", "Together these used 9.3 vCPU-minutes."]}}